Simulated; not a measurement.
{"film": "HfN", "face": "HfN(100)", "precursor": "HfBr4", "co_reactants": ["(CH3)3CNH2"], "about": "A calculated cycle of thermal atomic layer deposition (ALD), in growth on one face of the film itself, so it says nothing of nucleation on another material. Its values are calculated, and use a measurement only where they say so. The precursor and the process may never have been tried, and volatility wasn't calculated. * marks an adsorbed species, (g) a gas and (s) a solid. Formulas show which atoms are joined, and no multiple bonds.", "caveat": "In rev-vdW-DF2's tests of this slab with Cl, CO and an adatom, a finer k-mesh than the energies' moved an energy of adsorption by up to 0.02 eV (1.1%), a wider cell (where the site was the same) by 0.01 eV (0.6%), and more held layers by 0.07 eV (3.0%), where the percentages are of those energies' mean size. Its low work function can bring the program's warning of density in the vacuum, but 7.5 Å more vacuum moved the energies of NH₃, NH₂ and Br by at most 0.001 eV (0.1% of their binding). Vibrations are taken on a rigid slab, so by the reduced mass the stretch of a bond to one of its N, other than H's, can be a quarter or more too low.", "series": ["Thermal ALD on HfN(100) with (CH3)3CNH2, in which the metal's precursor changes", "Thermal ALD on HfN(100) from HfBr4, in which the co-reactant changes", "Thermal ALD from HfBr4 and (CH3)3CNH2, in which the film or its face changes"], "conditions": "HfBr4 at 10 Pa for 2 s, then (CH3)3CNH2 at 100 Pa for 10 s, each followed by 5 s in vacuum.", "method": {"slab": "The slab was cut from the crystal at rev-vdW-DF2's lattice (a = 4.529 Å), and is 6.9 Å thick, with its lowest 50% of atoms held and Hf and N outermost. In rev-vdW-DF2 it had the lowest surface energy of 6 endings with the film's own formula, of 6 low-index faces that aren't polar, each in its smallest cell.", "dft": "Plane-wave PAW DFT in our DFT code. Each adsorbed fragment and each step was calculated alone on a slab about 11 to 14 Å wide. Learned potentials proposed poses and paths, and rev-vdW-DF2 gave the structures and the adsorbates' harmonic vibrations. r²SCAN+rVV10, optB88-vdW and RPBE are single points on those. optB88-vdW is close kin to rev-vdW-DF2, so their agreement shows little. RPBE has no dispersion, and can leave a molecule unbound on those structures, which acts as a false barrier to its landing, so its kinetics means little for bulky precursors.", "network": "The steps were listed by rule: the loss of each ligand, the scissions of small fragments, chosen transfers of H and of ligands, and the ways to volatile products. A step outside that list may be faster. A metal complex or silane that any of our cycles doses is taken only in the pose in which it lands, even where a step makes it on the face. Some have a form that is lower by 0.2 to about 2 eV, so such a step can be far too slow. A larger ligand breaks down only by the one or two routes that a rough search with the learned potential PET-MAD found easiest, and takes H in one order. That choice matters: for one Ru precursor, adding other cycles' carbon fragments cut the growth 7 to 600 times, and the precursor's own deposition thousands of times. On a nitride the metal can also take one NH3, or a fragment of it, which may have fewer H as ligands leave. It keeps that while its other ligands leave in one assumed order. The metal and its N then join a nitride as at a kink, bare or with one adsorbed O, or in the further run with one halogen, and nitrides can grow in every run. No N bridges two adsorbed metal atoms, and the slab's own N can be bonded to, but leaves only by way of the solid. An amine or a hydrazine gives the metal N only by breaking on the face. For crowding, species with only N, H and the metal count as a co-reactant's, whichever reactant brought their N.", "rates": "Harmonic transition-state theory, on the adsorbates' own modes less a saddle's lowest, with those under 50 cm⁻¹ raised to that, and ideal gases with their full entropy. There's no tunnelling, and equivalent paths count once. Diffusion and a molecule's landing in its adsorbed state are assumed to have no barrier. An atom joins or leaves a solid, with no barrier, as a bare adatom. On a flat face a lone one usually lies well above the solid, so the last ligand may leave more easily at a real step or island. A metal atom can also do so with one of the face's O, as at a kink, and in a further run with one halogen. Either can give etching, which may or may not be real. Where DFT's layers of a compound film's own elements, or of Al or Zn, gather into islands, atoms also pass straight between those and the solids, which can speed etching as well as growth, though a step's values are a lone adatom's. Other atoms first have to leave theirs.", "simulation": "Our own mean-field rate equations, with 15 sites a nm² and nothing fitted to measurements, ran from the clean face for up to 100 cycles. Residues can go on building up for thousands, so even a growth that isn't marked as still changing may later fall, or stop. By-products never return, one with a metal, Si or B but no C or H leaves no faster than its vapour pressure in that functional allows (where it isn't also a reactant, and the calculated solids and 100 Pa of O2 can make it up; RPBE's is often many powers of ten above the others', and can give false etching), and the face keeps its structure. In a cycle, residues stay on top and block the face, and a solid that their chemical potentials favour is only noted. The precursor was also run by itself, on the steps that all its cycles on this face share, and once more with its metal's carbides, nitrides, oxides and phosphides free to grow and one atomic layer of the film within reach. Any carbon of its own can also become graphite, with no barrier, in a third such run, and in no other. In those three its own O, and its N except on a nitride, are crowded as its other fragments are. No other solid has a surface of its own, so the model can miss the growth of an oxide that ends a real window. The cycles ended sooner only where they repeated exactly, or were very slow to integrate. Any others are marked as still changing if their deposit varied by over 5% plus 0.005 atoms a nm² in the last 30, unless they swing. A swing's mean can depend on the time steps. The metal and each calculated compound of the film's two elements can grow, with no barrier to nucleation or to mixing, though a bare metal atom reaches a compound only through its pure solid, and one atomic layer of the earlier film can react in each cycle, or in the whole of a reactant's run by itself. Many windows rest on that depth. Bare foreign adatoms that are under 1e-20 a site name no solid, unless the face also holds islands of them, or bare carbon chains.", "crowding": "A fragment's binding weakens as in DFT's layers of it, or of one with the same two or more atoms other than H, and steeply beyond the densest, which a small cell can make too sharp for a large ligand. Any other, and NH3, is raised by the layer's spreading pressure times its van der Waals footprint, and if it's volatile by at most its binding. Any attraction in DFT's layers is left out, unless single atoms gather into islands. A gas with a calculated vapour pressure counts as volatile above 1e-4 Pa, a sharp switch that can itself start or stop the growth. Only this cycle's own layers lend their curves, so another cycle on this face may crowd the same fragment differently. A molecule that may lie on top of the layer takes almost no room, so one that evaporates slowly can pile up past a layer. A metal complex's saddle is raised as its reactants are, and any other by the mean of its two sides. There are no hydrogen bonds between unlike species, so NH3 and H2O are hindered too much. In 5678 of our rev-vdW-DF2 calculations of a fragment or a saddle in a layer of another, made after this rule was chosen, the mean rise was 0.52 eV, and 0.80 eV by this rule, whose mean error was 0.50 eV (77% of the rises' mean size). 40% of those layers were of O, CO, Cl or F, and 75% on pure metals. A full layer can jam, since a step's products need their whole size in it, which can give a false lack of growth. Growth can be very sensitive to those sizes: making one residue 7% smaller cut one cycle's a hundredfold, and giving fragments that differ only in H their own sizes, in place of one, moved some onsets by over 200 K, in several functionals alike. The model also assumes that H crowds only H, that bare metal atoms crowd only each other, that a co-reactant's own O, N, halogen, Si, B, Al or Zn species crowd only each other (but for O beside a halide or oxide precursor), and that all the rest crowd each other. In DFT's layers those groups do crowd each other. The assumption stands in for a real layer's defects and for reactions on top of it, so the groups' amounts can add up to more than a real face holds. One further run has a single group. Where a layer was calculated in two cells, and its lone fragment binds more strongly in the wider one than in the narrower, that gain is left out, as is any smaller repulsion."}, "checks_against_measurements": ["This model missed our pass mark against published processes (70% of each outcome right, and temperatures within 50 K, better than guessing their median and 75% in order). So did an earlier version, whose cases guided its changes. It ran at its own doses, on flat faces, and is fitted to no case, but wasn't built blind to any. Growth counted, self-limited or not, at any temperature that the paper tried, unless one foreign solid stayed favoured. The figures are rev-vdW-DF2's. Its new cases are too few for a pass. Of 6 processes that grew the metal, it grew it in 3, but all of those are just old cases with one more dose. In 6 that grew an oxide or a nitride, it grew no metal, but nothing else either. For 7 precursors, its temperatures of decomposition were a mean 219 K from the published ones (42% of the absolute temperature; +162 K with its sign), or 120 K (23%; +40 K) if their carbon can become graphite, against 85 K for guessing their median. Many of the published ones are only upper bounds, and one is disputed. On the old cases, which are no test of the changes, it grew the metal in 19 of the 24 that did (RPBE in 4, and rev-vdW-DF2 in 2 if every adsorbate crowds every other), and wrongly in 3 of the 11 that didn't. It was off by 78 K (16%; +58 K) in 18 lowest reported temperatures of growth, against 47 K for guessing, and by 267 K (50%; +255 K) in 8 of decomposition, or 126 K (24%; +37 K) with graphite, against 86 K. Temperatures outside 50 to 650 °C count as those ends, and without graphite 9 of the 15 precursors didn't decompose below 650 °C. Most of the processes that grew the metal burn the ligands of Ru, Rh or Ir, and none confirms the model's growth from a chloride, or of a silicide or an aluminide.", "The model also missed our pass mark on published processes for Co, Cu, Ni, Pt, W and four nitrides, with no silicide or aluminide among them. They were listed beforehand, but the model was then changed after runs on closely related cycles, and a few weren't calculated. In rev-vdW-DF2 it grew the metal in 13 of 15 that did (7 if every adsorbate crowds every other, and 4 in RPBE), though two of those were only a Cu precursor's own decomposition. The count stayed at 13 until more of nitrogen's steps were added, which made it 14, but that came after these results had been seen, so the gain is no test. It grew the metal in just 2 of 12 more that had been set aside as poorer tests. It grew a conducting nitride in 2 of 10 that did, and only from 450 °C. Of 28 that gave an oxide, another nitride or nothing, it wrongly grew the conductor in 11 (4 with that crowding), and nothing in 14. With O₂ or O₃ as the only co-reactant, all 12 processes of Co, Cu, Ni and W really gave oxides, but it gave the metal in 7. It was off by a mean 122 K (23% of the absolute temperature; +89 K with its sign) in 11 lowest reported temperatures of growth, most of all on the nitrides, against 79 K for guessing their median. In 11 temperatures of decomposition, many only bounds and none on Cu or Ni, it was off by 264 K (51%; +264 K), or 135 K (26%; +84 K) with graphite, against 66 K. Those figures count as 650 °C the 2 that didn't grow below that, and the 7 that didn't decompose (1 with graphite).", "Against the tabulated enthalpies of 26 whole reactions of 12 precursors (halides, carbonyls and RuO₄), for each molecule of precursor, the mean absolute error was 1.57 eV (47% of the mean size) in rev-vdW-DF2, 1.59 (47%) in r²SCAN+rVV10, 1.94 (57%) in optB88-vdW and 1.76 (52%) in RPBE. Every one was too far uphill in every method, so the methods' spread doesn't show this error. VASP repeated three of them in all but RPBE, and was a further 0.05 to 0.36 eV uphill (2% to 13% of the error). In rev-vdW-DF2, 93 differences between them of over 0.3 eV (5.1 on average) were 15% off, and 95% had the right sign. So rev-vdW-DF2 missed our pass mark (0.5 eV and 15%). For 3 that burn two precursors' ligands, the mean absolute error was 5.53 eV (8.9% of the mean size) in rev-vdW-DF2, 4.46 (7.1%) in r²SCAN+rVV10, 5.67 (9.1%) in optB88-vdW and 4.88 (7.8%) in RPBE. So rev-vdW-DF2 missed our pass mark (the same).", "Against 15 barriers of small molecules on Ru, Rh, Ir and NiAl, derived from measurements (three are those of functionals that match molecular beams, one of them RPBE), the mean absolute error was 0.41 eV (46% of the mean size) in rev-vdW-DF2, 0.50 (55%) in r²SCAN+rVV10, 0.35 (39%) in optB88-vdW and 0.16 (18%) in RPBE. On average rev-vdW-DF2 put the 7 from the gas 0.56 eV (77%) too low, the 5 splittings on the surface 0.29 eV (31%) too low and the 3 recombinations 0.28 eV (22%) too high. In rev-vdW-DF2, 29 differences between them of over 0.2 eV (0.87 on average) were 58% off, and 86% had the right sign. So rev-vdW-DF2 missed our pass mark (0.2 eV and 25%, with differences under 50% off and 85% right in sign). RPBE met it. Trends between faces are barely tested. No measured case had a halogen, a precursor or a large ligand, or was on Mo or a silicide.", "Against 9 binding energies of H, O and small molecules on Ru, Rh and Ir, derived from measurements, the mean absolute error was 0.33 eV (29% of the mean size) in rev-vdW-DF2, 0.49 (43%) in r²SCAN+rVV10, 0.33 (29%) in optB88-vdW and 0.29 (25%) in RPBE. In rev-vdW-DF2, all of them were too strong. RPBE's error is mostly that of NH₃ and two alkanes, which it binds too weakly or not at all. In rev-vdW-DF2, 7 differences between them of over 0.2 eV (0.61 on average) were 25% off, and 100% had the right sign. So rev-vdW-DF2 missed our pass mark (0.2 eV and 25%, with differences under 50% off and 85% right in sign). Trends between faces are barely tested. No measured case had a halogen, a precursor or a large ligand, or was on Mo or a compound."], "this_network": {"fragments": 103, "steps": {"with a saddle": 166, "with no saddle on their lowest proposed path": 3, "with an estimated top": 23, "dropped, since a fragment of theirs falls apart by itself": 3, "left out for want of a value": 2}, "layers": 13, "left_out": ["Hf(NH2)Br4* + H* → Hf(NH2)Br3* + HBr*", "Hf(NH2)Br2* + H* → Hf(NH2)Br* + HBr*"]}, "how_steps_are_given": "Each functional's list is the reaction energy and the barrier (electronic, in eV), and log10 of the rate constant per second at 200, 300 and 400 °C. All are for the bare face, and count from reactants that lie apart, so crowding changes them. A rate is the constant times each reactant's coverage, and a landing's is for one site at its dose's pressure. The bonds and the prefactor are rev-vdW-DF2's, and the prefactor goes with the electronic barrier at 300 °C. The lists of fastest steps rank only scissions, chosen transfers and desorption, and not additions or most other reverse steps, which may be faster.", "cycle": {"simulation": "rev-vdW-DF2's at 400 °C", "outcome": "no growth of HfN", "route": "A closed route for one unit of film, which doesn't run at any useful rate. It's pieced together from the commonest steps in any of that simulation's cycles, with a preference for taking up a co-reactant and for ordinary by-products.", "net": {"reaction": "HfBr4(g) + 3/2 (CH3)3CNH2(g) → HfN(s) + CH3C(CH2)CH3(g) + 1/2 CH3C(CH3)NH(g) + 1/4 C2H4(g) + 4 HBr(g)", "electronic energy, and free energy at 200, 300 and 400 °C with each gas at 1 bar, in eV": {"rev-vdW-DF2": [4.21, 1.49, 1.05, 0.6], "r²SCAN+rVV10": [4.64, 1.92, 1.47, 1.03], "optB88-vdW": [4.33, 1.61, 1.17, 0.72], "RPBE": [4.43, 1.71, 1.26, 0.82]}, "agreement": "The functionals agree on the sign at 300 °C, where they differ by up to 0.42 eV, or 34% of its mean size."}, "doses": [{"dose": "HfBr4", "sum": "HfBr4(g) → HfBr4*", "steps": [{"step": "HfBr4(g) → HfBr4*", "rev-vdW-DF2": [-4.48, 0.0, 3.6, 3.5, 3.5], "r²SCAN+rVV10": [-5.15, 0.0, 3.6, 3.5, 3.5], "optB88-vdW": [-4.65, 0.0, 3.6, 3.5, 3.5], "RPBE": [-2.61, 0.0, 3.6, 3.5, 3.5]}]}, {"dose": "(CH3)3CNH2", "sum": "HfBr4* + 3/2 (CH3)3CNH2(g) → HfN(s) + CH3C(CH2)CH3(g) + 1/2 CH3C(CH3)NH(g) + 1/4 C2H4(g) + 4 HBr(g)", "steps": [{"step": "(CH3)3CNH2(g) → (CH3)3CNH2*", "times": "3/2", "rev-vdW-DF2": [-1.27, 0.0, 5.0, 4.9, 4.9], "r²SCAN+rVV10": [-1.45, 0.0, 5.0, 4.9, 4.9], "optB88-vdW": [-1.4, 0.0, 5.0, 4.9, 4.9], "RPBE": [-0.29, 0.0, 3.3, 3.0, 2.8]}, {"step": "(CH3)3CNH2* → (CH3)3CNH* + H*", "times": "1/2", "rev-vdW-DF2": [-0.41, 0.98, 3.6, 5.2, 6.3], "r²SCAN+rVV10": [-0.73, 0.95, 4.0, 5.4, 6.5], "optB88-vdW": [-0.58, 1.03, 3.1, 4.8, 5.9], "RPBE": [-0.6, 1.08, 2.6, 4.3, 5.5], "bonds_at_the_saddle": "N–H 1.47 Å", "log10_prefactor": 13.8}, {"step": "(CH3)3CNH2* → CH3C(CH3)CH3* + NH2*", "rev-vdW-DF2": [-0.75, 1.32, 1.0, 3.2, 4.7], "r²SCAN+rVV10": [-1.1, 1.2, 2.2, 4.2, 5.6], "optB88-vdW": [-0.92, 1.23, 1.9, 3.9, 5.4], "RPBE": [-0.69, 1.32, 0.9, 3.1, 4.7], "bonds_at_the_saddle": "C–N 2.26 Å", "log10_prefactor": 14.8}, {"step": "(CH3)3CNH* → CH3C(CH3)NH* + CH3*", "times": "1/2", "rev-vdW-DF2": [0.05, 1.37, -0.9, 1.6, 3.3], "r²SCAN+rVV10": [-0.26, 1.42, -1.5, 1.1, 2.9], "optB88-vdW": [-0.11, 1.35, -0.7, 1.7, 3.4], "RPBE": [0.03, 1.45, -1.8, 0.8, 2.6], "bonds_at_the_saddle": "C–C 2.26 Å", "log10_prefactor": 13.6}, {"step": "HfBr4* + NH2* → Hf(NH2)Br4*", "rev-vdW-DF2": [-0.09, 0.96, 2.8, 4.6, 5.9], "r²SCAN+rVV10": [-0.07, 1.05, 1.9, 3.8, 5.2], "optB88-vdW": [-0.09, 0.95, 2.9, 4.7, 5.9], "RPBE": [-0.31, 0.8, 4.5, 6.0, 7.1], "bonds_at_the_saddle": "Hf–N 2.96 Å", "log10_prefactor": 13.0}, {"step": "Hf(NH2)Br4* → Hf(NH2)Br3* + Br*", "rev-vdW-DF2": [-0.61, 0.48, 7.4, 8.3, 8.9], "r²SCAN+rVV10": [-0.69, 0.5, 7.2, 8.1, 8.8], "optB88-vdW": [-0.63, 0.46, 7.6, 8.5, 9.1], "RPBE": [-0.58, 0.5, 7.1, 8.1, 8.7], "bonds_at_the_saddle": "Hf–Br 3.43 Å", "log10_prefactor": 12.5}, {"step": "Hf(NH2)Br3* → Hf(NH)Br3* + H*", "rev-vdW-DF2": [-0.25, 1.37, 0.1, 2.4, 4.0], "r²SCAN+rVV10": [-0.5, 1.39, -0.1, 2.2, 3.9], "optB88-vdW": [-0.4, 1.36, 0.3, 2.5, 4.1], "RPBE": [-0.39, 1.43, -0.5, 1.9, 3.6], "bonds_at_the_saddle": "N–H 1.48 Å", "log10_prefactor": 14.5}, {"step": "Hf(NH)Br3* → HfNBr3* + H*", "rev-vdW-DF2": [0.39, 1.8, -5.0, -1.9, 0.3], "r²SCAN+rVV10": [0.14, 1.81, -5.2, -2.0, 0.2], "optB88-vdW": [0.23, 1.78, -4.8, -1.7, 0.4], "RPBE": [0.24, 1.85, -5.6, -2.4, -0.1], "bonds_at_the_saddle": "N–H 1.55 Å", "log10_prefactor": 13.9}, {"step": "HfNBr3* → HfNBr2* + Br*", "rev-vdW-DF2": [0.3, 0.46, 7.7, 8.5, 9.2], "r²SCAN+rVV10": [0.32, 0.53, 7.0, 8.0, 8.7], "optB88-vdW": [0.29, 0.45, 7.8, 8.7, 9.3], "RPBE": [0.08, 0.41, 8.2, 9.0, 9.6], "bonds_at_the_saddle": "Hf–Br 4.38 Å", "log10_prefactor": 12.6}, {"step": "CH3C(CH3)CH3* → CH3C(CH2)CH3* + H*", "rev-vdW-DF2": [0.32, 1.36, 0.0, 2.3, 4.0], "r²SCAN+rVV10": [0.04, 1.48, -1.3, 1.3, 3.1], "optB88-vdW": [0.18, 1.35, 0.1, 2.4, 4.1], "RPBE": [0.25, 1.46, -1.1, 1.4, 3.2], "bonds_at_the_saddle": "C–H 1.79 Å", "log10_prefactor": 14.3}, {"step": "CH3C(CH2)CH3* → CH3C(CH2)CH3(g)", "rev-vdW-DF2": [0.9, 0.9, 7.3, 9.0, 10.1], "r²SCAN+rVV10": [1.37, 1.37, 2.3, 4.8, 6.6], "optB88-vdW": [1.1, 1.1, 5.1, 7.2, 8.6], "RPBE": [0.03, 0.03, 13.0, 13.1, 13.1], "log10_prefactor": 16.9}, {"step": "CH3C(CH3)NH* → CH3C(CH3)NH(g)", "times": "1/2", "rev-vdW-DF2": [1.78, 1.78, -0.9, 2.4, 4.6], "r²SCAN+rVV10": [2.24, 2.24, -5.8, -1.7, 1.2], "optB88-vdW": [1.99, 1.99, -3.1, 0.5, 3.1], "RPBE": [0.85, 0.85, 9.0, 10.5, 11.6], "log10_prefactor": 18.0}, {"step": "HfNBr2* → HfNBr* + Br*", "rev-vdW-DF2": [0.44, 0.88, 3.5, 5.1, 6.2], "r²SCAN+rVV10": [0.28, 0.82, 4.1, 5.6, 6.7], "optB88-vdW": [0.34, 0.8, 4.3, 5.8, 6.8], "RPBE": [0.23, 0.88, 3.4, 5.1, 6.2], "bonds_at_the_saddle": "Hf–Br 3.55 Å", "log10_prefactor": 12.8}, {"step": "HfNBr* → HfN* + Br*", "rev-vdW-DF2": [0.37, 0.52, 6.8, 7.8, 8.5], "r²SCAN+rVV10": [0.4, 0.6, 6.0, 7.1, 7.9], "optB88-vdW": [0.34, 0.51, 7.0, 7.9, 8.6], "RPBE": [0.25, 0.52, 6.9, 7.8, 8.5], "bonds_at_the_saddle": "Hf–Br 4.14 Å", "log10_prefactor": 12.4}, {"step": "HfN* → HfN(s), as at a kink, with no saddle by assumption", "reaction_energy_eV": {"rev-vdW-DF2": -3.27, "r²SCAN+rVV10": -3.31, "optB88-vdW": -3.12, "RPBE": -2.89}}, {"step": "CH3* → CH2* + H*", "times": "1/2", "rev-vdW-DF2": [0.74, 1.55, -3.0, -0.3, 1.5], "r²SCAN+rVV10": [0.5, 1.54, -2.9, -0.3, 1.6], "optB88-vdW": [0.63, 1.49, -2.4, 0.1, 1.9], "RPBE": [0.82, 1.69, -4.5, -1.6, 0.5], "bonds_at_the_saddle": "C–H 1.92 Å", "log10_prefactor": 13.3}, {"step": "2 CH2* → C2H4*", "times": "1/4", "rev-vdW-DF2": [-0.79, 0.81, 4.5, 6.1, 7.1], "r²SCAN+rVV10": [-0.55, 1.11, 1.4, 3.5, 4.9], "optB88-vdW": [-0.7, 0.87, 3.9, 5.6, 6.7], "RPBE": [-0.85, 0.92, 3.4, 5.1, 6.3], "bonds_at_the_saddle": "C–C 2.32 Å", "log10_prefactor": 13.2}, {"step": "C2H4* → C2H4(g)", "times": "1/4", "rev-vdW-DF2": [0.98, 0.98, 5.9, 7.7, 8.9], "r²SCAN+rVV10": [1.46, 1.46, 0.8, 3.5, 5.3], "optB88-vdW": [1.14, 1.14, 4.2, 6.3, 7.7], "RPBE": [0.53, 0.53, 10.7, 11.7, 12.3], "log10_prefactor": 16.3}, {"step": "Br* + H* → HBr(g)", "times": "4", "note": "No minimum was found for HBr*, whose pieces stand for it.", "rev-vdW-DF2": [2.94, 2.94, -16.1, -10.7, -6.9], "r²SCAN+rVV10": [3.49, 3.49, -22.0, -15.6, -11.1], "optB88-vdW": [3.17, 3.17, -18.5, -12.7, -8.7], "RPBE": [2.7, 2.7, -13.5, -8.6, -5.1], "log10_prefactor": 15.1}]}]}, "competing_reactions": {"fastest_steps_of_each_reactant_and_ligand": {"HfBr4*": [{"step": "HfBr4* → HfBr3* + Br*", "rev-vdW-DF2": [0.69, 0.99, 2.4, 4.3, 5.6], "r²SCAN+rVV10": [0.51, 0.91, 3.2, 4.9, 6.1], "optB88-vdW": [0.62, 0.94, 3.0, 4.7, 5.9], "RPBE": [0.38, 0.91, 3.2, 4.9, 6.1], "bonds_at_the_saddle": "Hf–Br 3.88 Å", "log10_prefactor": 12.9}, {"step": "HfBr4* + H* → HfBr3* + Br* + H*", "note": "No minimum was found for HBr*, whose pieces stand for it.", "rev-vdW-DF2": [0.69, 3.23, -20.3, -14.3, -10.1], "r²SCAN+rVV10": [0.51, 3.64, -24.6, -17.9, -13.2], "optB88-vdW": [0.62, 3.33, -21.3, -15.1, -10.8], "RPBE": [0.38, 3.28, -20.8, -14.7, -10.5], "bonds_at_the_saddle": "Hf–Br 3.67 Å, Br–H 1.59 Å", "log10_prefactor": 14.1}, {"step": "HfBr4* → HfBr4(g)", "rev-vdW-DF2": [4.48, 4.48, -28.8, -20.6, -14.9], "r²SCAN+rVV10": [5.15, 5.15, -35.9, -26.5, -19.9], "optB88-vdW": [4.65, 4.65, -30.5, -22.1, -16.2], "RPBE": [2.61, 2.61, -8.8, -4.2, -0.9], "log10_prefactor": 18.8}], "(CH3)3CNH2*": [{"step": "(CH3)3CNH2* → (CH3)3CNH2(g)", "rev-vdW-DF2": [1.27, 1.27, 4.2, 6.4, 7.9], "r²SCAN+rVV10": [1.45, 1.45, 2.3, 4.8, 6.5], "optB88-vdW": [1.4, 1.4, 2.9, 5.3, 6.9], "RPBE": [0.29, 0.29, 13.0, 13.1, 13.1], "log10_prefactor": 17.6}, {"step": "(CH3)3CNH2* → (CH3)3CNH* + H*", "values": "as above"}, {"step": "(CH3)3CNH2* → CH3C(CH3)CH3* + NH2*", "values": "as above"}]}, "the_precursor_alone": {"about": "One dose and purge of the precursor on the clean face at 400 °C, in rev-vdW-DF2's simulation.", "gases_given_off_less_taken_up_per_nm2": {"HfBr4(g)": -2.2}, "left_on_each_nm2": {"HfBr4*": 2.2}, "one_of_its_routes": "HfBr4(g) → HfBr4*", "steps": [{"step": "HfBr4(g) → HfBr4*", "values": "as above"}]}, "by_thermodynamics": {"about": "Each reactant's most favourable overall reaction by itself or with the film, whatever its rate, among the calculated solids and this network's gases, by rev-vdW-DF2's free energy at 300 °C.", "HfBr4": "none", "(CH3)3CNH2": {"reaction": "3 HfN(s) + (CH3)3CNH2(g) → Hf3N4(s) + 5/4 C(s) + 11/4 CH4(g)", "electronic energy, and free energy at 200, 300 and 400 °C with each gas at 1 bar, in eV": {"rev-vdW-DF2": [-1.44, -2.64, -2.84, -3.03], "r²SCAN+rVV10": [-1.83, -3.02, -3.22, -3.42], "optB88-vdW": [-1.67, -2.86, -3.06, -3.26], "RPBE": [-1.28, -2.48, -2.68, -2.87]}, "agreement": "The functionals agree on the sign at 300 °C, where they differ by up to 0.54 eV, or 18% of its mean size."}}, "decomposition_in_the_gas": {"method": "Single points in Gaussian bases in our DFT code, on PBE0-D3(BJ) structures, for the single steps that a search with the learned potential OrbMol-v2 found likeliest. Saddles have transition-state theory's rates, and bonds that break without one a ceiling, from rejoining at every collision. The rates are for 10 Pa of the vapour in 100 Pa of N2, and are forward ones alone, so less is lost where the products rejoin. Surfaces, chains and routes of several steps aren't counted, and can be far faster. Against 5 measured rates of silanes' and aluminium alkyls' eliminations at high pressure, the rates were off by a mean factor of 18.1 in ωB97M-V, 19.8 in PBE0-D3(BJ) and 86.0 in r²SCAN-D4. As free-energy barriers, in ωB97M-V, 8 differences between them of over 0.2 eV (0.68 on average) were 29% off, and 100% had the right sign. So ωB97M-V missed our pass mark (tenfold, with differences under 50% off and 85% right in sign). No transition metal's rate was checked, nor the slowing at low pressure. These rates aren't in the simulation.", "HfBr4": {"fastest_at_400_°C": "HfBr4 → HfBr3 + Br", "log10 of a ceiling on the calculated channels' forward rate per second at 200, 300 and 400 °C": {"ωB97M-V": [-29.3, -21.4, -16.1], "PBE0-D3(BJ)": [-30.2, -22.1, -16.7], "r²SCAN-D4": [-30.7, -22.6, -17.0], "ωB97M(2)": [-30.9, -22.7, -17.1], "CCSD(T)": [-30.8, -22.6, -17.1]}}, "(CH3)3CNH2": {"fastest_at_400_°C": "(CH3)3CNH2 → CH3C(CH3)NH2 + CH3", "log10 of a ceiling on the calculated channels' forward rate per second at 200, 300 and 400 °C": {"ωB97M-V": [-17.9, -11.6, -7.0], "PBE0-D3(BJ)": [-16.1, -9.9, -5.6], "r²SCAN-D4": [-13.8, -7.9, -3.9], "ωB97M(2)": [-18.6, -12.3, -7.6], "CCSD(T)": [-18.3, -11.8, -7.1]}}}}, "simulated_growth": {"about": "Simulated every 25 °C. Growth is the metal's atoms a nm² in the last cycle, and counts from 0.15. It's unlimited, as in chemical vapour deposition, if it's over 30 or if a dose of the precursor by itself still deposits over a quarter as much after 200 to 1,900 s of it, on the shared steps, which lack any traps or routes that this cycle's add. That deposit may then still be changing, by tenfold or more. What one reactant deposits otherwise is named at about that share, and etching is a net loss of the metal. Such rates assume an endless supply of gas. Self-limited growth needn't be saturated, since the cycle may clear the residues that stop a reactant by itself. A window is where growth is self-limited, the metal's share of the deposit is within 9 at.% of the film's, the precursor doesn't go on depositing with its residues, and no foreign solid is named. One is named only if it's favoured at the end of every dose (in unlimited growth, of the precursor's), among the elements and the incomplete set of compounds, nearly all binary, that were calculated. The face also has to hold over one atom a nm² of each of its foreign elements, even if only in whole ligands, so a solid may be favoured within a window too. Of several, the one that gains most for each of its atoms is named, though another may be more stable. Here a deposit with over 7 N for 6 Hf is off the film's composition too, since Hf3N4 would otherwise count as HfN. All four functionals put every checked deposition from a halide, a carbonyl or RuO4 too far uphill, by about half of its enthalpy's mean size, so a lack of growth, or etching, may be false even where they agree.", "doubt": "On a nitride the model has only some of the states through which a real cycle may run, and the metal has to lose its halogens and organic ligands before it joins the film. That can decide the outcome, so a lack of growth may be false.", "rev-vdW-DF2": {"outcomes": {"50 to 500 °C": "no growth of HfN", "525 to 650 °C": "no growth of HfN, with solid C favoured"}, "°C": [100, 150, 200, 250, 300, 350, 400], "Hf in a cycle": [0, 0, 0, 0, 0, 0, 0], "N in a cycle": [0, 0, 0, 0, 0, 0, 0], "Hf from the precursor alone": [0, 0, 0, 0, 0, 0, 0], "at_400_°C_where_the_cycles_give_no_growth": {"left_on_each_nm2": {"HfBr4*": 2.0, "Br*": 0.32, "CHCCH*": 0.056}, "most_limiting_step": "(CH3)3CNH2* → CH3C(CH3)CH3* + NH2*, in the dose and purge of (CH3)3CNH2. Its barrier on the bare face is 1.32 eV. Made ten times faster both ways, it raises the growth a few cycles later from 0.00055 to 0.0048, the most of 26 tried that pile up no residue. Over the last 20 of 200 more cycles the mean growth is 0.0031 with that haste, and 0.0005 without."}}, "r²SCAN+rVV10": {"outcomes": {"50 to 450 °C": "no growth of HfN", "475 °C": "no growth of HfN, with solid HfC favoured", "500 to 650 °C": "no growth of HfN, with solid C favoured"}, "°C": [100, 150, 200, 250, 300, 350, 400], "Hf in a cycle": [0, 0, 0, 0, 0, 0, 0], "N in a cycle": [0, 0, 0, 0, 0, 0, 0], "Hf from the precursor alone": [0, 0, 0, 0, 0, 0, 0], "still_changing_in_the_last_cycle": "475 to 500 and 550 °C", "at_400_°C_where_the_cycles_give_no_growth": {"left_on_each_nm2": {"HfBr4*": 2.1, "Br*": 0.32}, "most_limiting_step": "(CH3)3CNH2* → CH3C(CH3)CH3* + NH2*, in the dose and purge of (CH3)3CNH2. Its barrier on the bare face is 1.20 eV. Made ten times faster both ways, it raises the growth a few cycles later from 0.00023 to 0.00073, the most of 26 tried that pile up no residue. Over the last 20 of 200 more cycles the mean growth is 0.00075 with that haste, and 0.00021 without."}}, "optB88-vdW": {"outcomes": {"50 to 475 °C": "no growth of HfN", "500 to 625 °C": "no growth of HfN, with solid C favoured", "650 °C": "no growth of HfN"}, "°C": [100, 150, 200, 250, 300, 350, 400], "Hf in a cycle": [0, 0, 0, 0, 0, 0, 0.006], "N in a cycle": [0, 0, 0, 0, 0, 0, 0.006], "Hf from the precursor alone": [0, 0, 0, 0, 0, 0, 0], "still_changing_in_the_last_cycle": "450 °C", "at_400_°C_where_the_cycles_give_no_growth": {"left_on_each_nm2": {"Br*": 2.8, "HfBr4*": 1.4, "HfNBr3*": 0.051}, "most_limiting_step": "None was confirmed. Making (CH3)3CNH2* → CH3C(CH3)CH3* + NH2* ten times faster both ways raises the growth a few cycles later from 0.006 to 0.019, the most of 26 tried that pile up no residue, but that gain fades. Over the last 20 of 200 more cycles the mean growth is 0.0014 with that haste, and 0.0032 without. No other step was followed so long."}}, "RPBE": {"outcomes": {"50 to 650 °C": "no growth of HfN"}, "°C": [100, 150, 200, 250, 300, 350, 400], "Hf in a cycle": [0, 0, 0, 0, 0, 0, 0], "N in a cycle": [0, 0, 0, 0, 0, 0, 0], "Hf from the precursor alone": [0, 0, 0, 0, 0, 0, 0], "at_400_°C_where_the_cycles_give_no_growth": {"left_on_each_nm2": {"Br*": 4.9, "Hf*": 0.17}}}, "rev-vdW-DF2, if every adsorbate crowds every other": {"50 to 500 °C": "no growth of HfN", "525 to 650 °C": "no growth of HfN, with solid C favoured"}, "rev-vdW-DF2, if a metal atom can join or leave the film with one halogen, as at a kink": {"50 to 500 °C": "no growth of HfN", "525 to 650 °C": "no growth of HfN, with solid C favoured"}}, "one_simulated_cycle": {"about": "Cycle 100 of rev-vdW-DF2's simulation at 400 °C, on each nm². Only the largest amounts are given.", "doses": [{"dose": "HfBr4", "gases_given_off_less_taken_up": {"HfBr4(g)": -0.034}, "left_after_its_purge": {"HfBr4*": 2.1, "Br*": 0.32, "CHCCH*": 0.056}, "change_in_solids": {}}, {"dose": "(CH3)3CNH2", "gases_given_off_less_taken_up": {"HfBr4(g)": 0.034, "(CH3)3CNH2(g)": -0.026, "CH3C(CH3)NH(g)": 0.026, "H2(g)": 0.025, "CH3(g)": 0.0089, "C2H4(g)": 0.0052}, "left_after_its_purge": {"HfBr4*": 2.0, "Br*": 0.32, "CHCCH*": 0.056}, "change_in_solids": {}}]}, "simulated_window_up_to_400_°C": {"rev-vdW-DF2": "none", "r²SCAN+rVV10": "none", "optB88-vdW": "none", "RPBE": "none", "agreement": "No functional has one.", "rev-vdW-DF2, if every adsorbate crowds every other": "none", "rev-vdW-DF2, if the steps whose tops weren't found have no barrier": "none", "rev-vdW-DF2, if a metal atom can join or leave the film with one halogen, as at a kink": "none"}}